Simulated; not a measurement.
{"material": "amorphous As₃₆Sb₁₁S₅₃", "family": "chalcogenide glasses", "design": {"Ge": 0, "As": 36, "Sb": 11, "Si": 0, "Ga": 0, "chalcogens": {"S": 100}}, "nominal_atomic_percent": {"As": 36, "Sb": 11, "S": 53.0}, "method": "A learned potential (a NEP fitted to r²SCAN-D3) cooled 16 melts of about 400 atoms from 1400 K at 0.5 K/ps in LAMMPS. The melts were cooled under 0.1 GPa, which was then released. The densities and neighbours are the potential's, at 300 K, over the 16 that stayed amorphous. The mean coordination counts an atom's neighbours, which lie within 1.18 times the sum of the covalent radii. The neighbours are counted in the same way. The rest are means over small cells, which the potential quenched faster. r²SCAN-D3 in the DFT code relaxed the atoms without spin, in a cell whose volume the potential had set, and HSE06 was run on the result. A gap lies between a cell's highest filled and lowest empty levels at Γ. The gap without tail states leaves about four orbitals per hundred atoms out of each band. The formation energy is from the elements' crystals, with no correction. The quench is many orders of magnitude faster than any real melt's, and the glass has no hydrogen or pores, so a deposited film may be denser or lighter. This composition may crystallise or unmix when it is really melted. In tests r²SCAN-D3 lowered the potential's resting cells by 20 to 75 meV/atom, so the potential's structures are approximate. No glass with Sb and without Ge was compared with measurements. In such selenides this potential has given Sb four Se at 2.72 Å, where measured Ge–Ga–Sb–Se glasses have three at 2.58 Å, so this network may be its artefact.", "check_against_measurements": {"summary": "This method's density was compared with 44 bulk chalcogenide glasses. It was 5% low on average and 12% low at worst, and a change between any two was off by 4.4% (root mean square). Between like glasses of one series it did no better than keeping the volume of an atom constant. The error follows the composition, for a reason that is unchecked. Ge–As–Se glasses with at most 25% Ge and at least 60% Se were 6 to 10% too light and GeS₂ 12%, while selenides with 33 to 40% Ge were within 2%, glasses with Ga within about 3%, and tellurides 0 to 5% too light. The number density is the same quantity over the known mean mass, so it has the same errors. No deposited film was compared, and nor was any gap, formation energy or coordination number.", "properties": {"density": {"bar": "met", "least_change_taken_as_resolved": "13%"}, "number density": {"bar": "met", "least_change_taken_as_resolved": "13%"}}}, "density_g_per_cm3": {"mean": 3.41, "standard_error": 0.008}, "atoms_per_nm3": {"mean": 35.804, "standard_error": 0.088}, "mean_coordination": {"mean": 2.482, "standard_error": 0.003}, "formation_energy_ev_per_atom": {"mean": -0.084, "standard_error": 0.002}, "r2scan_gap_ev": {"mean": 1.096, "standard_error": 0.168}, "r2scan_gap_without_tail_states_ev": {"mean": 1.918, "standard_error": 0.038}, "hse06_gap_ev": {"mean": 1.498, "standard_error": 0.196}, "hse06_gap_without_tail_states_ev": {"mean": 2.432, "standard_error": 0.038}, "each_glass_density_g_per_cm3": [3.423, 3.417, 3.432, 3.449, 3.434, 3.405, 3.397, 3.466, 3.39, 3.4, 3.354, 3.376, 3.367, 3.418, 3.372, 3.461], "neighbours": {"As": {"As": {"number": 0.924, "distance_angstrom": 2.535}, "Sb": {"number": 0.028, "distance_angstrom": 2.786}, "S": {"number": 2.047, "distance_angstrom": 2.281}}, "Sb": {"As": {"number": 0.091, "distance_angstrom": 2.786}, "Sb": {"number": 0.003, "distance_angstrom": 2.978}, "S": {"number": 2.973, "distance_angstrom": 2.506}}, "S": {"As": {"number": 1.39, "distance_angstrom": 2.281}, "Sb": {"number": 0.617, "distance_angstrom": 2.506}, "S": {"number": 0.002, "distance_angstrom": 2.071}}}, "small_cells": {"asked": 6, "relaxed": 6, "with_hse06": 6, "whose_relaxation_ended_early": 0, "with_crystalline_order": 0}, "run_times": ["a learned potential's quench at 0.5 K/ps in LAMMPS, 4 melts to a run, 4 runs (400 atoms): 5,968 to 6,995 s each on 4 vCPUs (AMD EPYC).", "a learned potential's quench of 6 small cells in LAMMPS (81 atoms): 404 s on 4 vCPUs (AMD EPYC).", "r²SCAN-D3 relaxation, 6 runs (80 to 81 atoms): 146 to 470 s each on 16 vCPUs (Intel Xeon).", "r²SCAN-D3 single point, 6 runs (80 to 81 atoms): 9 to 24 s each on 16 vCPUs (Intel Xeon).", "HSE06 single point, 6 runs (80 to 81 atoms): 27 to 43 s each on 16 vCPUs (Intel Xeon)."]}